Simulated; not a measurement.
{"formula": "MnScInS3", "space_group": "Cmcm", "property": "electronic permittivity and Born charges", "method": {"name": "HSE06 perturbation theory, with the ions held, on the structure from r²SCAN, in its magnetic order and averaged over that order's domains", "program": "dft", "known_error": "In our tests of HSE06 on 15 magnetic insulators, beside four in which it gave no value or didn't finish, the electronic permittivity was typically 6% from the measured one, and no crystal's mean error was much over 10%, except in two compounds of Eu, whose values were 20 and 51% too high."}, "notes": ["The indices and the reflectance, at normal incidence, hold well below the gap and above the vibrations, and the polarisability is by Clausius and Mossotti's relation. A single permittivity is a mean over directions, and the single index and the reflectance follow from the mean electronic permittivity. The principal indices are listed lowest first, and the birefringence is their spread.", "Tensors have x along a and y in the plane of a and b, and a Born tensor is that of the atom at its site's listed position, with a row for each direction of the field. An element's sites are numbered in the structure's order.", "The remaining notes are on the crystal's structure and ground state.", "r²SCAN can choose the wrong magnetic order, or give one to a crystal that really has none."], "caution": "Some of these results are doubtful; see the notes after them.", "values": {"electronic_permittivity": 7.96, "refractive_index": 2.82, "principal_refractive_indices": [2.803, 2.823, 2.84], "birefringence": 0.037, "reflectance_below_the_gap": 0.227, "electronic_polarisability_Å3_per_formula_unit": 22.1, "electronic_permittivity_tensor": [[7.97, 0, 0], [0, 8.07, 0], [0, 0, 7.86]], "born_charges_e": [{"site": "Mn", "mean": 1.92, "tensor": [[1.84, 0, 0], [0, 1.76, 0], [0, 0, 2.17]]}, {"site": "Sc", "mean": 3.77, "tensor": [[4.48, 0, 0], [0, 2.77, 0.21], [0, -0.53, 4.07]]}, {"site": "In", "mean": 2.42, "tensor": [[1.81, 0, 0], [0, 2.72, 0], [0, 0, 2.73]]}, {"site": "S1", "mean": -2.81, "tensor": [[-2.59, 0, 0], [0, -2.6, 0], [0, 0, -3.22]]}, {"site": "S2", "mean": -2.66, "tensor": [[-2.77, 0, 0], [0, -2.33, 0.22], [0, 0.22, -2.87]]}]}, "structure": {"cell": {"a": 3.764, "b": 13.744, "c": 10.255}, "sites": [["Mn", "4c", 0, 0.4275, 0.25], ["Sc", "4a", 0, 0, 0], ["In", "4c", 0, 0.7163, 0.25], ["S", "4c", 0, 0.0414, 0.25], ["S", "8f", 0, 0.373, 0.0347]], "relaxed_in": "r²SCAN", "starting_structure": "a calculated one from the Alexandria database"}, "ground_state": {"method": "r²SCAN", "program": "dft", "energy_above_hull_meV_per_atom": 93, "magnetic_order": "antiferromagnetic"}, "notes_on_the_results": {"notes": ["Where the gap without exact exchange is narrow or closed, as it is here, HSE06's electronic permittivity can be far off.", "The structure's stability wasn't tested in HSE06. In r²SCAN a vibration at Γ is imaginary, at 41i cm⁻¹.", "The remaining notes are on the crystal's structure and ground state.", "Without a U, the gap in r²SCAN of a compound with moments on an open d shell can be several times too narrow."]}, "run_times": {"this_property": ["HSE06 single point (24 atoms, 20 k-points, spin-polarised): 4.4 min on 16 vCPUs (Intel Xeon).", "HSE06 DFPT permittivity and Born charges with their ground state (24 atoms, 20 k-points, further k-points of its own for the field's response, spin-polarised): 53 min on 32 vCPUs (Intel Xeon).", "Together these used 29 vCPU-hours."]}}